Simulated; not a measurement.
{"material": "amorphous SiO₂/largely crystalline HfO₂ with an oxide layer of 75% P and 25% In", "family": "dipole layers between amorphous silica and largely crystalline hafnia", "design": {"dopant": "P", "codopant": "In", "share": 25}, "added_cations_1e14_per_cm2": {"In": 1.81, "P": 5.44}, "method": "Learned potentials made this structure. NEP89 quenched the two films, and PET-MAD relaxed them, and then, with every mass set to 25 u, melted the middle of the stack at 5000 K, held it at 3200 K for 4.5 ps, cooled it to 1400 K in 9 ps and then to 100 K, and relaxed it. r²SCAN at 500 eV (PAW, Γ point, dipole correction) then relaxed it for up to 12 steps, towards 0.12 eV/Å. Atoms tagged 0 stayed where the potentials put them, and those tagged 2 moved as one body. The undoped stacks' and crystalline oxides' values were calculated beforehand in the DFT code, with the same PAW files. A threshold shift is the vacuum step of a blank, which is the same stack with a layer of HfO₂, less this stack's. In trials with P alone, no chain of bonds joined the silica to the hafnia in 3 of 16 cells. The shift of such a cell is that of two separate faces with the oxide between them, and not of a bonded gate stack.", "check_against_measurements": "This method missed its check: for six elements, differences between mean shifts were 0.32 V off, where 0.25 was allowed and predicting no change gives 0.44. That supports a large change's direction, and not its size. The other quantities are unchecked. No measured shift was compared for In. No measured shift was compared for P.", "limits": "There is no silicon channel, gate metal or fixed charge, and the layer was put at the interface by hand. The potentials have no explicit long-range electrostatics. PET-MAD's energies favour large dipoles more than r²SCAN's do, so it probably exaggerates differences between layers. The slab's free faces can set its gap. The melt's height is fixed by an assumed volume for each oxide, which the added thickness mostly repeats.", "note": "This is one small glass. Its step scatters from glass to glass by 0.6 to 1.2 V, depending on the layer, so only the mean of many is a prediction. A state's shares are as the DFT code divides it among the atoms, and another division would give other shares.", "zero_of_the_shifts": "The blank only adds HfO₂ to HfO₂, which should shift nothing, yet its vacuum step lies 0.26 ± 0.05 V from that of the stack with no layer, for an unknown cause. So the zero of these shifts is unsure by about that much, and those from the blank were mostly more negative than the measured ones.", "threshold_shift_of_all_cells_V": {"mean": -0.354, "standard_error": 0.098, "cells": 124, "mean_from_the_stack_with_no_layer": -0.081}, "r2SCAN": {"vacuum_step_hafnia_less_silica_eV": -1.318, "slab_gap_eV": 3.491, "highest_filled_state_shares": {"O": 0.94, "Si": 0.0, "Hf": 0.05, "In": 0.0, "P": 0.0}, "lowest_empty_state_shares": {"O": 0.52, "Si": 0.03, "Hf": 0.03, "In": 0.37, "P": 0.05}, "threshold_shift_V": -0.459, "largest_force_left_eV_per_angstrom": 3.309, "dopants": {"In": {"effective_coordination_number": 4.41, "oxygen_bond_angstrom": 2.089, "share_of_its_oxygens_on_Si": 0.44, "share_of_its_oxygens_on_Hf": 0.44}, "P": {"effective_coordination_number": 3.95, "oxygen_bond_angstrom": 1.548, "share_of_its_oxygens_on_Si": 0.17, "share_of_its_oxygens_on_Hf": 0.65}}, "Si_O_Si_bridges": 42, "oxygens_on_one_Si": 12, "O_O_bonds": 0}, "structure_from_the_learned_potentials": {"cell_angstrom": [10.5, 10.5, 31.0], "elements": "O O Si O Si Si Si O O O O Si O O O O O O O Si O Si O Si O Si Si O O Si O Si O O O O O Si O O Si O Si Si O O Si O O O O Si Si O O O Si O Si O O O O O O O O Si O Si Si O O O O O Hf O O Hf Hf Hf O O Hf O O O O O Hf O O Hf Hf Hf Hf O O O O O Hf O Hf O O O Hf O O O O O O O Hf Hf Hf Hf Hf O Hf Hf O O O O O O Hf O O Hf O O O Hf O O Hf O O O O O O O O In O O O P O P In P O O P O P O O O O O P O", "tags": "10101110010010010110101010010010010000111011101000000100111001110110001011212111111121122221121212111121122121122222111111212111111121111221111111111111111111111111111111", "positions_angstrom": [[3.607, 1.523, 10.348], [4.858, 1.587, 7.938], [4.903, 6.691, 9.858], [4.294, 5.002, 7.016], [10.456, 1.891, 13.81], [3.774, 0.3, 11.36], [1.245, 7.135, 15.729], [9.667, 4.363, 6.42], [8.791, 8.791, 8.564], [1.041, 0.644, 13.922], [9.619, 6.216, 8.084], [8.195, 3.984, 7.041], [4.25, 5.604, 10.891], [8.882, 0.385, 5.469], [7.023, 5.058, 6.685], [10.017, 3.091, 10.496], [2.601, 3.229, 6.205], [3.954, 0.912, 12.878], [7.722, 2.589, 10.908], [2.325, 1.642, 6.305], [1.219, 5.869, 14.709], [7.65, 1.052, 6.315], [5.48, 1.912, 14.896], [9.894, 7.629, 8.82], [5.684, 8.742, 13.331], [5.708, 5.776, 7.273], [1.197, 8.036, 6.544], [10.445, 5.629, 12.448], [0.794, 8.129, 8.142], [0.125, 5.529, 6.99], [5.78, 7.655, 10.828], [8.999, 10.402, 8.57], [2.305, 1.253, 7.908], [2.411, 4.887, 12.581], [0.942, 1.291, 5.563], [7.701, 0.554, 7.867], [5.988, 5.991, 8.861], [3.509, 1.893, 8.815], [2.525, 9.842, 11.267], [8.336, 9.438, 14.16], [4.01, 5.034, 12.415], [0.524, 9.231, 5.692], [6.011, 8.938, 11.745], [4.284, 2.24, 13.681], [0.558, 3.396, 13.702], [8.339, 3.732, 8.638], [1.039, 4.924, 13.404], [3.242, 3.494, 8.825], [4.696, 9.592, 7.381], [5.389, 7.23, 6.611], [7.774, 2.646, 6.262], [4.857, 0.524, 6.68], [4.173, 8.086, 7.289], [8.358, 5.274, 10.888], [3.883, 7.493, 8.783], [3.593, 0.827, 5.696], [8.558, 3.828, 10.202], [1.981, 0.122, 16.364], [9.346, 6.36, 11.568], [1.544, 5.079, 7.65], [6.196, 0.616, 5.782], [9.524, 1.484, 12.544], [5.225, 10.146, 11.061], [9.979, 7.291, 10.408], [0.556, 6.672, 5.924], [9.245, 0.479, 10.065], [4.551, 3.487, 12.72], [10.387, 0.167, 6.049], [2.803, 8.039, 6.428], [2.924, 4.26, 7.42], [9.162, 1.77, 11.023], [10.269, 0.291, 7.66], [4.975, 2.782, 22.309], [8.43, 0.924, 22.676], [6.084, 4.513, 23.707], [3.434, 10.102, 19.002], [1.809, 6.259, 24.684], [4.542, 9.524, 15.516], [4.697, 5.937, 13.548], [1.266, 6.19, 21.119], [3.326, 9.47, 17.1], [0.171, 10.444, 15.792], [7.722, 4.318, 19.038], [8.597, 7.964, 22.722], [9.494, 1.01, 24.462], [7.179, 6.801, 21.024], [3.145, 0.967, 21.076], [6.082, 1.012, 23.714], [8.28, 2.76, 24.808], [3.139, 8.011, 24.645], [6.972, 6.265, 23.089], [4.342, 3.721, 16.718], [3.719, 8.031, 20.771], [1.809, 9.756, 24.687], [4.122, 7.994, 22.9], [6.973, 2.761, 23.089], [1.509, 2.592, 20.827], [8.278, 6.255, 24.804], [3.138, 4.593, 20.812], [7.534, 2.876, 21.206], [0.984, 0.54, 19.966], [2.522, 6.343, 22.79], [9.496, 4.511, 24.449], [9.356, 9.836, 19.658], [7.968, 1.0, 20.491], [3.135, 1.008, 24.635], [0.058, 2.752, 23.746], [4.921, 5.919, 18.955], [6.973, 9.762, 23.092], [8.519, 4.662, 22.648], [0.695, 8.218, 21.144], [8.278, 9.756, 24.815], [0.057, 6.258, 23.748], [0.056, 9.756, 23.757], [6.082, 8.012, 23.716], [0.769, 4.506, 25.522], [4.018, 4.504, 22.703], [4.14, 1.017, 22.881], [3.713, 4.406, 18.711], [9.099, 4.182, 20.571], [4.368, 7.593, 14.594], [7.212, 9.57, 16.851], [9.494, 8.011, 24.458], [8.92, 8.03, 20.746], [3.137, 4.512, 24.634], [5.028, 6.256, 22.178], [2.457, 2.737, 22.763], [2.542, 9.627, 22.765], [7.294, 7.664, 18.531], [2.745, 2.636, 19.202], [4.4, 1.331, 19.417], [5.0, 9.737, 22.419], [0.769, 1.011, 25.531], [5.568, 7.369, 19.926], [6.134, 7.437, 16.101], [5.457, 3.143, 18.973], [0.614, 4.327, 21.402], [1.808, 2.758, 24.682], [0.768, 8.005, 25.529], [7.447, 9.508, 21.125], [2.288, 9.489, 20.667], [2.818, 7.991, 13.561], [10.186, 0.498, 17.689], [5.931, 0.861, 20.47], [10.434, 4.565, 18.638], [10.052, 9.202, 12.337], [2.786, 7.592, 16.217], [0.448, 8.464, 15.22], [7.605, 9.416, 11.759], [1.52, 9.364, 12.943], [1.76, 6.258, 19.174], [2.141, 4.726, 17.385], [0.441, 6.541, 17.057], [8.664, 8.867, 12.775], [9.67, 1.582, 15.176], [0.165, 10.243, 18.912], [6.465, 10.038, 14.974], [6.514, 8.268, 17.336], [9.731, 6.218, 20.586], [4.403, 1.224, 17.132], [6.981, 3.193, 18.293], [9.945, 2.347, 20.482], [4.403, 2.366, 16.105], [6.862, 3.309, 16.832], [3.254, 2.396, 14.98], [5.172, 8.593, 18.113], [1.084, 9.063, 18.598], [7.623, 1.83, 18.694], [0.981, 5.461, 18.062], [8.485, 7.306, 12.646]]}, "structure_after_r2SCAN": {"cell_angstrom": [10.5, 10.5, 31.0], "elements": "O O Si O Si Si Si O O O O Si O O O O O O O Si O Si O Si O Si Si O O Si O Si O O O O O Si O O Si O Si Si O O Si O O O O Si Si O O O Si O Si O O O O O O O O Si O Si Si O O O O O Hf O O Hf Hf Hf O O Hf O O O O O Hf O O Hf Hf Hf Hf O O O O O Hf O Hf O O O Hf O O O O O O O Hf Hf Hf Hf Hf O Hf Hf O O O O O O Hf O O Hf O O O Hf O O Hf O O O O O O O O In O O O P O P In P O O P O P O O O O O P O", "tags": "10101110010010010110101010010010010000111011101000000100111001110110001011212111111121122221121212111121122121122222111111212111111121111221111111111111111111111111111111", "positions_angstrom": [[3.609, 1.488, 10.332], [4.858, 1.587, 7.938], [4.886, 6.66, 9.855], [4.294, 5.002, 7.016], [10.392, 1.857, 13.778], [3.781, 0.27, 11.349], [1.138, 7.044, 15.592], [9.667, 4.363, 6.42], [8.791, 8.791, 8.564], [0.974, 0.61, 13.875], [9.619, 6.216, 8.084], [8.195, 3.984, 7.041], [4.274, 5.528, 10.862], [8.882, 0.385, 5.469], [7.023, 5.058, 6.685], [9.988, 3.071, 10.503], [2.601, 3.229, 6.205], [3.828, 0.889, 12.863], [7.683, 2.594, 10.886], [2.325, 1.642, 6.305], [1.26, 5.783, 14.588], [7.65, 1.052, 6.315], [5.678, 1.554, 14.7], [9.894, 7.629, 8.82], [5.704, 8.642, 13.325], [5.708, 5.776, 7.273], [1.197, 8.036, 6.544], [10.59, 5.568, 12.298], [0.794, 8.129, 8.142], [0.125, 5.529, 6.99], [5.74, 7.637, 10.817], [8.999, 10.402, 8.57], [2.305, 1.253, 7.908], [2.51, 4.622, 12.564], [0.942, 1.291, 5.563], [7.701, 0.554, 7.867], [5.988, 5.991, 8.861], [3.509, 1.893, 8.815], [2.58, 9.752, 11.202], [8.352, 9.411, 14.15], [4.099, 4.87, 12.368], [0.524, 9.231, 5.692], [6.022, 8.892, 11.752], [4.498, 2.126, 13.65], [0.504, 3.345, 13.657], [8.339, 3.732, 8.638], [1.104, 4.811, 13.305], [3.242, 3.494, 8.825], [4.696, 9.592, 7.381], [5.389, 7.23, 6.611], [7.774, 2.646, 6.262], [4.857, 0.524, 6.68], [4.173, 8.086, 7.289], [8.376, 5.271, 10.9], [3.883, 7.493, 8.783], [3.593, 0.827, 5.696], [8.542, 3.826, 10.205], [1.762, -0.026, 16.32], [9.414, 6.328, 11.556], [1.544, 5.079, 7.65], [6.196, 0.616, 5.782], [9.436, 1.454, 12.534], [5.269, 10.158, 11.131], [9.99, 7.296, 10.399], [0.556, 6.672, 5.924], [9.218, 0.472, 10.063], [4.772, 3.371, 12.647], [10.387, 0.167, 6.049], [2.803, 8.039, 6.428], [2.924, 4.26, 7.42], [9.112, 1.762, 11.015], [10.269, 0.291, 7.66], [4.544, 2.579, 22.13], [7.993, 0.728, 22.477], [5.657, 4.302, 23.529], [3.101, 9.901, 18.863], [1.382, 6.049, 24.505], [4.484, 9.406, 15.429], [4.715, 5.834, 13.495], [0.886, 5.944, 20.952], [3.213, 9.387, 16.927], [-0.013, 10.325, 15.652], [7.308, 4.085, 18.631], [8.181, 7.758, 22.53], [9.067, 0.8, 24.283], [6.785, 6.525, 20.866], [2.716, 0.747, 20.927], [5.655, 0.802, 23.536], [7.853, 2.55, 24.63], [2.712, 7.8, 24.467], [6.545, 6.055, 22.91], [4.015, 3.736, 16.872], [3.302, 7.81, 20.608], [1.382, 9.546, 24.509], [3.694, 7.788, 22.74], [6.546, 2.551, 22.911], [1.074, 2.323, 20.673], [7.851, 6.044, 24.626], [2.685, 4.498, 20.718], [7.118, 2.703, 20.995], [0.587, 0.351, 19.811], [2.1, 6.14, 22.637], [9.069, 4.301, 24.27], [8.949, 9.66, 19.532], [7.563, 0.765, 20.347], [2.708, 0.798, 24.456], [-0.37, 2.542, 23.567], [4.516, 5.763, 18.852], [6.545, 9.552, 22.914], [8.104, 4.436, 22.466], [0.32, 7.96, 20.974], [7.851, 9.546, 24.636], [-0.37, 6.048, 23.57], [-0.371, 9.546, 23.578], [5.655, 7.802, 23.537], [0.342, 4.295, 25.343], [3.6, 4.307, 22.551], [3.721, 0.808, 22.719], [3.169, 4.34, 18.573], [8.679, 3.989, 20.347], [4.335, 7.497, 14.499], [7.061, 9.343, 16.761], [9.067, 7.8, 24.279], [8.486, 7.783, 20.526], [2.71, 4.302, 24.455], [4.611, 6.06, 22.02], [2.021, 2.53, 22.586], [2.11, 9.41, 22.592], [7.085, 7.481, 18.501], [2.356, 2.508, 19.121], [3.982, 1.156, 19.33], [4.574, 9.527, 22.246], [0.342, 0.8, 25.352], [5.18, 7.198, 19.809], [5.939, 7.188, 16.112], [5.083, 2.968, 18.991], [0.159, 4.077, 21.164], [1.381, 2.547, 24.503], [0.341, 7.795, 25.35], [7.008, 9.268, 20.944], [1.882, 9.253, 20.482], [2.798, 7.918, 13.47], [9.814, 0.257, 17.527], [5.536, 0.681, 20.37], [9.857, 4.523, 18.358], [10.068, 9.222, 12.293], [2.643, 7.497, 16.158], [0.369, 8.364, 15.042], [7.628, 9.303, 11.745], [1.55, 9.357, 12.885], [1.373, 5.941, 18.965], [1.611, 4.437, 17.174], [0.168, 6.446, 16.824], [8.709, 8.829, 12.773], [9.586, 1.547, 15.131], [-0.242, 10.034, 18.774], [6.397, 10.08, 14.928], [6.333, 8.09, 17.28], [9.333, 5.994, 20.436], [4.284, 1.157, 17.101], [6.46, 2.905, 18.267], [9.483, 2.135, 20.243], [4.648, 2.444, 16.261], [6.127, 2.785, 16.692], [3.613, 2.54, 14.975], [4.988, 8.465, 18.04], [0.658, 8.838, 18.522], [7.18, 1.586, 18.492], [0.512, 5.275, 17.804], [8.616, 7.254, 12.695]]}, "run_times": ["melt and quench of 2 cells with the learned potential PET-MAD, 64 runs (170 atoms): 2,141 to 4,055 s each on 4 vCPUs (AMD EPYC, Intel Xeon).", "r²SCAN relaxation, 128 runs (170 atoms): 120 to 1,456 s each on 16 vCPUs (AMD EPYC, Intel Xeon).", "HSE06 single point, 4 runs (170 atoms): 403 to 1,291 s each on 16 vCPUs (AMD EPYC, Intel Xeon)."]}